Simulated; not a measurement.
{"formula": "Ca3Se2S", "space_group": "Immm", "property": "spin–orbit splittings at the band edges", "method": {"name": "r²SCAN with spin–orbit coupling", "program": "dft", "known_error": "In our tests on 11 semiconductors with no atom heavier than tellurium, r²SCAN's split-off energies were typically 5% under the measured ones (in Carrier and Wei, arXiv:cond-mat/0403409), while its gaps are usually too narrow, and its spin splittings have had only one test against measurement (Sakano et al., arXiv:1205.3005)."}, "notes": ["The bands, and so the gap, were made self-consistent with spin–orbit coupling, with no atom moved.", "The crystal has an inversion, which with time reversal keeps every level twofold, so no band's spins are split.", "Coordinates of k are in the reciprocal axes of the conventional cell.", "The remaining notes are on the crystal's structure and ground state.", "The gap in r²SCAN+rVV10 is typically 20 to 30% too narrow, by our tests."], "structure": {"cell": {"a": 4.118, "b": 5.836, "c": 12.373}, "sites": [["Ca", "2a", 0, 0, 0], ["Ca", "4i", 0, 0, 0.3394], ["Se", "4j", 0.5, 0, 0.1677], ["S", "2d", 0.5, 0, 0.5]], "relaxed_in": "r²SCAN+rVV10", "starting_structure": "a calculated one from the Alexandria database"}, "values": {"r²SCAN_gap_without_the_coupling_eV": 2.52, "r²SCAN_gap_with_the_coupling_eV": 2.43, "valence_top_at": "Γ", "conduction_bottom_at": "zone-boundary point k = (0.5, 0, 0.5)", "valence_split_off_energy_eV": 0.32, "valence_spin_splitting_meV": 0, "valence_spin_splitting_coefficient_α_eV_Å": 0, "conduction_spin_splitting_meV": 0, "conduction_spin_splitting_coefficient_α_eV_Å": 0}, "ground_state": {"method": "r²SCAN+rVV10", "program": "dft", "energy_above_hull_meV_per_atom": 8, "magnetic_order": "none"}, "notes_on_the_results": {"notes": ["Without the coupling, the valence edge at Γ has three levels within 68 meV. With it, the second pair of levels there lies 50 meV lower than the first, and the third 347 meV lower. That fits one threefold level which the crystal field has split, with a split-off energy of 318 meV, though the levels' orbitals weren't examined.", "Without the coupling, the conduction edge isn't a threefold level that lies clear of the other bands, so it gets no split-off energy."]}, "run_times": {"this_property": ["r²SCAN single point, 2 runs (6 atoms): 8 s (64 k-points) and 10 s (243 k-points) on 4 vCPUs (AMD EPYC).", "r²SCAN single point with band energies, 3 runs (6 atoms, 64 k-points): from 7 s (bands at 23 k-points) to 12 s (bands at 92 k-points) on 4 vCPUs (AMD EPYC), summing to 27 s.", "r²SCAN+SOC single point with band energies (6 atoms, 64 k-points, with a search for the band edges over many further k-points): 9 s on 16 vCPUs (AMD EPYC).", "Together these used 5.4 vCPU-minutes."]}}